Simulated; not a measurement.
{"formula": "CuCdGaS3", "space_group": "Cm", "property": "infrared spectrum", "method": {"name": "r²SCAN, from the harmonic vibrations at Γ and the Born charges", "program": "dft", "known_error": "In our tests of r²SCAN on 200 measured infrared and Raman lines of 41 crystals, half of the frequencies were within 1.6% and nine in ten within 7%, soft ones worst, but no intensity was compared with a measurement."}, "notes": ["By symmetry, the optical modes are 10A′ + 5A″, seen in both Raman and infrared spectra.", "Only a few kinds of bond are examined in naming a mode's motion, so it may also stretch others.", "The lines are at their harmonic, transverse frequencies. Stability away from Γ wasn't calculated. Intensities are areas, averaged over directions and for a mole of the formula as it's written. A relative one has the largest as 100. Brackets give the direction of the field that is absorbed. Only the main shares of the kinetic energy are given.", "The remaining notes are on the crystal's structure and ground state.", "r²SCAN puts Cu's and Ag's filled d levels too high, so such a compound's gap is typically 0.6 to 1.1 eV too narrow, and can close."], "structure": {"cell": {"a": 12.859, "b": 3.847, "c": 5.548, "beta": 115.39}, "sites": [["Cu", "2a", 0, 0, 0], ["Cd", "2a", 0.3315, 0, 0.3166], ["Ga", "2a", 0.6579, 0, 0.6318], ["S", "2a", 0.1497, 0, 0.87], ["S", "2a", 0.5075, 0, 0.2279], ["S", "2a", 0.8307, 0, 0.6121]], "relaxed_in": "r²SCAN", "starting_structure": "a calculated one, made by putting other elements into a structure from the Materials Project or the Crystallography Open Database and relaxing it with the learned potential PET-OMat"}, "values": {"infrared_active_lines": 15, "strongest_line_cm-1": 241, "its_intensity_km_per_mol": 431, "total_intensity_km_per_mol": 1537, "highest_polar_longitudinal_frequency_cm-1": 389, "lines": [{"frequency_cm-1": 58, "symmetry": "A″ (∥ b)", "relative_intensity": 0, "raman_active": true, "kinetic_energy": "Cd 46%, Cu 34%, S 17%"}, {"frequency_cm-1": 86, "symmetry": "A″ (∥ b)", "relative_intensity": 0, "raman_active": true, "kinetic_energy": "Ga 53%, Cu 24%, S 17%"}, {"frequency_cm-1": 90, "symmetry": "A′ (⊥ b)", "relative_intensity": 0, "raman_active": true, "kinetic_energy": "Cu 51%, Cd 35%"}, {"frequency_cm-1": 94, "symmetry": "A′ (⊥ b)", "relative_intensity": 1, "raman_active": true, "kinetic_energy": "Cd 38%, Cu 36%, Ga 17%"}, {"frequency_cm-1": 151, "symmetry": "A′ (⊥ b)", "relative_intensity": 4, "raman_active": true, "kinetic_energy": "Ga 34%, Cu 34%, Cd 17%"}, {"frequency_cm-1": 152, "symmetry": "A′ (⊥ b)", "relative_intensity": 4, "raman_active": true, "kinetic_energy": "Cu 36%, Cd 27%, Ga 25%"}, {"frequency_cm-1": 241, "symmetry": "A″ (∥ b)", "relative_intensity": 100, "raman_active": true, "kinetic_energy": "S 74%"}, {"frequency_cm-1": 259, "symmetry": "A′ (⊥ b)", "relative_intensity": 47, "raman_active": true, "kinetic_energy": "S 79%"}, {"frequency_cm-1": 267, "symmetry": "A″ (∥ b)", "relative_intensity": 5, "raman_active": true, "kinetic_energy": "S 82%", "motion": "stretches Cu–S"}, {"frequency_cm-1": 268, "symmetry": "A′ (⊥ b)", "relative_intensity": 24, "raman_active": true, "kinetic_energy": "S 91%"}, {"frequency_cm-1": 275, "symmetry": "A′ (⊥ b)", "relative_intensity": 67, "raman_active": true, "kinetic_energy": "S 76%, Ga 15%"}, {"frequency_cm-1": 285, "symmetry": "A″ (∥ b)", "relative_intensity": 23, "raman_active": true, "kinetic_energy": "S 82%", "motion": "stretches Ga–S"}, {"frequency_cm-1": 314, "symmetry": "A′ (⊥ b)", "relative_intensity": 5, "raman_active": true, "kinetic_energy": "S 94%"}, {"frequency_cm-1": 355, "symmetry": "A′ (⊥ b)", "relative_intensity": 32, "raman_active": true, "kinetic_energy": "S 83%, Ga 17%", "motion": "stretches Ga–S"}, {"frequency_cm-1": 372, "symmetry": "A′ (⊥ b)", "relative_intensity": 41, "raman_active": true, "kinetic_energy": "S 77%, Ga 22%", "motion": "stretches Ga–S"}]}, "ground_state": {"method": "r²SCAN", "program": "dft", "energy_above_hull_meV_per_atom": 28, "magnetic_order": "none"}, "notes_on_the_results": {"notes": ["The Born charges, as means over directions and each element's atoms, are 0.77 for Cu, 2.23 for Cd, 2.68 for Ga and −1.89 for S. A line's dipole needn't follow from the mean Born charges, since their principal values run from −2.79 to −1.14 for S."]}, "run_times": {"this_property": ["r²SCAN DFPT Γ-point phonons, permittivity and Born charges with their ground state (6 atoms, 320 k-points, further k-points of its own for the field's response): 63 s on 16 vCPUs (AMD EPYC)."]}}